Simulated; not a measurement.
{"formula": "TlCr3Se5", "space_group": "C2/m", "property": "band gap", "method": {"name": "HSE06, without phonons or spin–orbit coupling, but for the values that name the coupling", "program": "dft", "known_error": "In our tests on 44 magnetic insulators of 3d metals, HSE06 missed the measured gap, mostly an edge of absorption, by 0.7 eV on average, and was usually too wide."}, "notes": ["The least direct gap is taken within one spin.", "HSE06's band edges were sought on its k-mesh, at points where the ground state's bands lie at or near their edges, and where its own levels pointed to a narrower gap. So a place that symmetry doesn't fix is usually taken from those bands, and is only rough.", "HSE06 can open a false gap in a magnetic chalcogenide, pnictide or intermetallic compound of V, Cr, Fe, Co or Ni that is really a metal, or make a real gap far too wide: in one of our tests three times the measured one.", "That is with the moments along c, and is only an estimate, since a magnet's band edges may be other states in the two methods.", "Coordinates of k are in the reciprocal axes of the conventional cell.", "The remaining notes are on the crystal's structure and ground state.", "r²SCAN can choose the wrong magnetic order, or give one to a crystal that really has none."], "caution": "The crystal's structure or ground state is in some doubt; see the notes after the results.", "structure": {"cell": {"a": 20.288, "b": 3.691, "c": 12.793, "beta": 122.93}, "sites": [["Tl", "4i", 0.2396, 0, 0.3201], ["Cr", "2a", 0, 0, 0], ["Cr", "2c", 0, 0, 0.5], ["Cr", "4i", 0.3371, 0, 0.1124], ["Cr", "4i", 0.4862, 0, 0.73], ["Se", "4i", 0.0762, 0, 0.8948], ["Se", "4i", 0.0923, 0, 0.4193], ["Se", "4i", 0.2447, 0, 0.8818], ["Se", "4i", 0.4178, 0, 0.8451], ["Se", "4i", 0.4225, 0, 0.3498]], "relaxed_in": "r²SCAN", "starting_structure": "a calculated one from the Materials Project"}, "values": {"band_gap_eV": 1.16, "gap_type": "indirect", "valence_top_at": "zone-boundary point k = (1, 0, 0)", "conduction_bottom_at": "near k = (0.13, 0.49, −0.13)", "least_direct_gap_eV": 1.55, "least_direct_gap_at": "zone-boundary point k = (1, 0, 0)", "band_gap_with_spin_orbit_eV": 1.03}, "ground_state": {"method": "r²SCAN", "program": "dft", "energy_above_hull_meV_per_atom": 0, "band_gap_eV": 0.72, "band_gap_with_spin_orbit_eV": 0.58, "magnetic_order": "ferrimagnetic", "kind_of_order_is_decided_in_this_method": false}, "notes_on_the_results": {"notes": ["Both edges belong to the majority spin.", "The gap with spin–orbit coupling is HSE06's, less the 0.13 eV that the coupling takes from the gap in r²SCAN on this structure.", "The remaining notes are on the crystal's structure and ground state.", "The magnetic order is undecided, since the lowest states are too close to rank with confidence.", "The gap depends on the order: in r²SCAN and on the same k-points, another state, with a net moment of 9.0 μB per formula unit, has a gap that is 0.39 eV narrower.", "The ground state's band edges weren't searched for again with spin–orbit coupling, so its gap with that may be too wide."]}, "run_times": {"this_property": ["HSE06 single point with band energies (18 atoms, 24 k-points, bands at 8 k-points, spin-polarised): 2.1 min on 16 vCPUs (AMD EPYC).", "PBEsol+U single point, 6 runs (18 atoms, 12 k-points, spin-polarised): 20 to 50 s each on 4 vCPUs (AMD EPYC), summing to 3.8 min.", "PBEsol+U search for the lowest filling of the orbitals (18 atoms, 12 k-points, spin-polarised, light settings): 23 s on 4 vCPUs (AMD EPYC).", "HSE06 single point with band energies (18 atoms, 24 k-points, bands at 8 k-points, spin-polarised): 13 min on 16 vCPUs (AMD EPYC).", "Together these used 4.4 vCPU-hours."]}}